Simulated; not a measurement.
{"material": "amorphous Hf₅₁Ba₁₇Al₁₆Ta₁₆ oxide", "family": "amorphous high-κ oxides", "design": {"base": "Hf", "second": "Ba", "second_percent": 17, "third": "Al", "third_percent": 16, "fourth": "Ta", "fourth_percent": 16, "nitrogen": 0}, "nominal_atomic_percent": {"Al": 5.65, "Ba": 6.01, "Hf": 18.02, "O": 64.66, "Ta": 5.65}, "method": "One cell of this glass, which learned potentials quenched from the melt and DFT then relaxed. One cell's values scatter about the glass's. Springs kept the hot anions from pairing. So fast a quench leaves more disorder than a real glass has, and the composition may really crystallise or unmix. VASP then calculated the cells in r²SCAN+rVV10 at one k-point, without spin. A cell counts as relaxed if no force is over 0.15 eV/Å. A learned potential proposes how the ions follow a strain or a field, and directions in which it slides are pinned. That can leave one cell's modulus a fifth too high. The moduli are Voigt's averages, an upper bound. Neighbours are counted within 1.32 times the cation's usual distance to its three nearest anions, and their means are over the cations. The mean bond length averages each kind of bond's median. The formation energy is from the elements' crystals and molecules, whose runs had their own cutoff and k-meshes, with no correction. The electrons' responses are plain r²SCAN's. The spectrum is of independent electrons on a finer mesh, with the empty bands raised by HSE06's shift. Tauc's line is fitted where α is 30,000 to 200,000 per cm, and no gap is given where it ends well below the cells' lowest transitions. The index is at 633 nm, from ε∞ in a finite field, with that spectrum's dispersion.", "check_against_measurements": {"summary": "Against measurements on dense films and bulk glasses of oxides and oxynitrides, this method's mean error, and its root-mean-square error in a change, were: density 1% low and 5% (45 cases); Young's modulus 18% low and 21% (29 cases); index 1% high and 3% (34 cases); dielectric constant κ 3% low and 37% (76 cases); Tauc gap 13% low and 23% (31 cases, and 1 with no value). Over amorphous materials of all sorts, they were 1% high and 2% for 50 bond lengths, and 1% high and 13% for 53 coordination numbers. No formation energy or thermal conductivity was compared.", "properties": {"density": {"bar": "met", "least_change_taken_as_resolved": "12%"}, "Young's modulus": {"bar": "missed, with an error in a change of 21% (23% among films), against a bar of 11% and 64% for predicting no change", "least_change_taken_as_resolved": "26%"}, "refractive index": {"bar": "missed, with an error in a change of 4.1% among films, against a bar of 3.5% and 19% for predicting no change", "least_change_taken_as_resolved": "7%"}, "dielectric constant κ": {"bar": "missed, with an error in a change of 37% (45% among films), against a bar of 15% and 90% for predicting no change", "least_change_taken_as_resolved": "57%"}, "Tauc gap": {"bar": "missed, with an error in a change of 23%, against a bar of 9% and 39% for predicting no change", "least_change_taken_as_resolved": "26%"}, "mean bond length": {"bar": "missed, with an error in a change of 2.7% among films, against a bar of 2% and 22% for predicting no change", "least_change_taken_as_resolved": "4%"}, "mean coordination number": {"bar": "missed, with an error in a change of 13% (15% among films), against a bar of 10% and 69% for predicting no change", "least_change_taken_as_resolved": "17%"}}}, "atoms_in_the_cell": {"Al": 6, "Ba": 6, "Hf": 18, "O": 66, "Ta": 6}, "density_g_per_cm3": 7.511, "youngs_modulus_gpa": 113.884, "mean_coordination": 6.417, "mean_bond_length_angstrom": 2.221, "formation_energy_ev_per_atom": -3.493, "bulk_modulus_gpa": 80.517, "shear_modulus_gpa": 45.039, "failures": [], "structure_from_the_learned_potential": {"cubic_cell_side_angstrom": 11.202, "positions_angstrom": {"Al": [[9.412, 3.154, 5.802], [6.605, 2.283, 6.917], [4.573, 6.245, 0.114], [4.577, 8.644, 9.017], [6.586, 10.963, 9.403], [3.497, 9.251, 5.974]], "Ba": [[8.578, 5.883, 8.18], [0.849, 9.006, 9.894], [3.996, 3.005, 2.031], [0.235, 6.3, 5.022], [9.386, 1.926, 9.448], [6.729, 5.225, 4.991]], "Hf": [[2.101, 2.842, 10.027], [8.067, 0.943, 4.04], [3.704, 3.264, 6.384], [8.91, 8.282, 4.46], [3.338, 7.244, 3.155], [0.226, 1.147, 1.368], [4.927, 0.651, 5.136], [0.296, 9.949, 3.714], [3.195, 6.392, 6.871], [1.777, 0.453, 7.245], [3.117, 10.361, 2.482], [6.634, 8.873, 6.673], [5.769, 2.919, 9.805], [1.04, 2.133, 4.381], [9.872, 7.079, 1.421], [6.362, 8.032, 2.528], [9.093, 10.349, 0.747], [6.337, 0.402, 1.225]], "O": [[10.362, 4.327, 6.925], [6.789, 1.328, 8.588], [10.478, 8.137, 3.113], [8.246, 0.672, 2.012], [10.142, 2.753, 0.939], [4.013, 2.095, 10.295], [4.549, 5.174, 6.348], [10.705, 10.493, 2.008], [3.274, 6.234, 1.319], [10.538, 0.26, 10.967], [1.861, 8.821, 3.092], [2.135, 9.799, 6.901], [3.049, 2.406, 4.46], [0.346, 3.447, 9.226], [3.404, 9.872, 9.456], [6.171, 6.583, 0.954], [6.905, 8.658, 4.508], [5.094, 10.063, 6.159], [5.159, 6.628, 3.516], [1.178, 2.412, 6.54], [6.895, 0.777, 5.813], [10.559, 5.25, 2.365], [1.327, 6.112, 7.878], [0.568, 0.214, 5.297], [10.427, 1.61, 3.22], [2.026, 0.825, 9.229], [4.342, 7.23, 9.955], [4.208, 0.505, 1.443], [10.743, 3.639, 4.578], [0.552, 6.633, 0.674], [2.115, 4.699, 5.974], [7.872, 11.11, 10.561], [7.584, 4.017, 10.002], [8.689, 6.105, 11.187], [5.315, 11.038, 10.617], [8.994, 6.686, 5.513], [10.962, 10.985, 7.894], [1.017, 3.285, 2.449], [4.436, 8.799, 2.25], [5.442, 2.699, 5.446], [6.19, 9.421, 8.666], [3.642, 1.15, 6.744], [8.211, 7.182, 2.74], [5.34, 3.213, 7.889], [9.794, 8.588, 0.136], [5.278, 4.614, 11.002], [9.466, 1.337, 6.021], [9.216, 10.486, 4.317], [2.777, 3.698, 8.289], [6.746, 7.028, 7.069], [4.147, 8.099, 7.387], [7.946, 3.434, 6.795], [1.989, 5.707, 3.293], [6.35, 2.237, 0.508], [2.963, 7.585, 5.242], [2.212, 4.253, 0.212], [8.416, 2.972, 4.129], [1.548, 0.469, 2.96], [8.521, 9.603, 6.814], [6.039, 0.713, 3.332], [1.954, 1.555, 0.416], [8.035, 4.221, 1.948], [2.285, 10.176, 0.563], [10.785, 9.032, 5.511], [3.496, 10.454, 4.461], [7.147, 9.587, 1.487]], "Ta": [[9.835, 3.438, 2.689], [1.339, 5.182, 1.605], [3.351, 0.143, 10.675], [7.291, 4.986, 0.44], [10.017, 10.702, 6.312], [0.94, 4.23, 7.551]]}}, "structure_relaxed_by_dft": {"cubic_cell_side_angstrom": 11.192, "positions_angstrom": {"Al": [[9.403, 3.148, 5.792], [6.602, 2.28, 6.91], [4.575, 6.233, 0.107], [4.572, 8.65, 9.006], [6.587, 10.966, 9.395], [3.498, 9.252, 5.954]], "Ba": [[8.544, 5.826, 8.198], [0.853, 8.958, 9.983], [3.985, 3.03, 2.014], [0.245, 6.305, 5.019], [9.397, 1.909, 9.43], [6.734, 5.23, 4.991]], "Hf": [[2.09, 2.846, 10.012], [8.058, 0.94, 4.052], [3.711, 3.27, 6.387], [8.897, 8.265, 4.452], [3.337, 7.238, 3.153], [0.221, 1.128, 1.363], [4.899, 0.67, 5.12], [0.292, 9.926, 3.702], [3.2, 6.401, 6.871], [1.772, 0.455, 7.233], [3.113, 10.348, 2.472], [6.615, 8.861, 6.663], [5.767, 2.902, 9.781], [1.048, 2.128, 4.361], [9.851, 7.049, 1.423], [6.351, 8.019, 2.525], [9.06, 10.334, 0.759], [6.335, 0.441, 1.235]], "O": [[10.353, 4.317, 6.9], [6.792, 1.33, 8.57], [10.475, 8.113, 3.106], [8.245, 0.694, 2.017], [10.155, 2.749, 0.934], [4.003, 2.112, 10.298], [4.556, 5.179, 6.354], [10.665, 10.476, 2.01], [3.28, 6.213, 1.319], [10.525, 0.236, 10.957], [1.859, 8.8, 3.069], [2.153, 9.795, 6.906], [3.076, 2.348, 4.451], [0.338, 3.444, 9.202], [3.408, 9.875, 9.463], [6.167, 6.545, 0.959], [6.886, 8.627, 4.507], [5.092, 10.06, 6.121], [5.159, 6.607, 3.502], [1.195, 2.419, 6.509], [6.882, 0.781, 5.814], [10.566, 5.236, 2.362], [1.316, 6.121, 7.848], [0.57, 0.205, 5.299], [10.421, 1.602, 3.22], [2.027, 0.839, 9.217], [4.333, 7.238, 9.948], [4.201, 0.517, 1.443], [10.738, 3.632, 4.563], [0.548, 6.646, 0.669], [2.136, 4.702, 5.959], [7.855, 11.14, 10.568], [7.583, 3.972, 9.982], [8.685, 6.035, 0.002], [5.321, 11.091, 10.603], [8.996, 6.658, 5.497], [10.952, 10.991, 7.889], [1.044, 3.283, 2.461], [4.43, 8.789, 2.242], [5.449, 2.708, 5.443], [6.179, 9.43, 8.661], [3.642, 1.153, 6.755], [8.201, 7.186, 2.729], [5.324, 3.204, 7.879], [9.734, 8.561, 0.15], [5.265, 4.616, 10.928], [9.461, 1.33, 5.991], [9.202, 10.458, 4.309], [2.773, 3.696, 8.283], [6.742, 7.013, 7.07], [4.167, 8.107, 7.372], [7.948, 3.431, 6.803], [1.996, 5.7, 3.302], [6.334, 2.311, 0.56], [2.988, 7.59, 5.229], [2.189, 4.259, 0.196], [8.405, 2.968, 4.148], [1.528, 0.451, 2.952], [8.511, 9.575, 6.796], [6.032, 0.724, 3.329], [1.947, 1.565, 0.415], [8.039, 4.215, 1.988], [2.264, 10.192, 0.573], [10.775, 9.01, 5.498], [3.466, 10.456, 4.456], [7.115, 9.608, 1.496]], "Ta": [[9.817, 3.431, 2.687], [1.343, 5.188, 1.608], [3.347, 0.167, 10.669], [7.27, 4.921, 0.446], [10.017, 10.683, 6.3], [0.942, 4.232, 7.528]]}}, "run_times": ["melt and quench on the learned potential PET-MAD-S 1.6 (with VASP's single points, to correct its pressure), 6 runs (96 to 102 atoms): 6,285 to 9,262 s each on 4 vCPUs (AMD EPYC).", "r²SCAN+rVV10 relaxation in VASP, 6 runs (96 to 102 atoms): 331 to 1,848 s each on 16 vCPUs (AMD EPYC, Intel Xeon).", "r²SCAN response to a field in VASP, 4 runs (96 to 102 atoms): 1,031 to 2,199 s each on 16 vCPUs (AMD EPYC, Intel Xeon).", "r²SCAN+rVV10 force constants in VASP, 4 runs (96 to 102 atoms): 331 to 863 s each on 16 vCPUs (AMD EPYC).", "r²SCAN+rVV10 elastic constants in VASP, 6 runs (96 to 102 atoms): 909 to 2,317 s each on 16 vCPUs (AMD EPYC, Intel Xeon).", "HSE06 levels in VASP, 4 runs (96 to 102 atoms): 159 to 430 s each on 16 vCPUs (AMD EPYC, Intel Xeon).", "r²SCAN optical spectrum in VASP, 4 runs (96 to 102 atoms): 336 to 845 s each on 16 vCPUs (AMD EPYC)."]}